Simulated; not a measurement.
{"formula": "Li3ScP2", "space_group": "P-3m1", "property": "spin–orbit splittings at the band edges", "method": {"name": "r²SCAN with spin–orbit coupling", "program": "dft", "known_error": "In our tests on 11 semiconductors with no atom heavier than tellurium, r²SCAN's split-off energies were typically 5% under the measured ones (in Carrier and Wei, arXiv:cond-mat/0403409), while its gaps are usually too narrow, and its spin splittings have had only one test against measurement (Sakano et al., arXiv:1205.3005)."}, "notes": ["The bands, and so the gap, were made self-consistent with spin–orbit coupling, with no atom moved.", "The crystal has an inversion, which with time reversal keeps every level twofold, so no band's spins are split."], "caution": "The crystal's structure or ground state is in some doubt; see the notes after the results.", "structure": {"cell": {"a": 4, "c": 6.326}, "sites": [["Li", "1a", 0, 0, 0], ["Li", "2d", "1/3", "2/3", 0.1559], ["Sc", "1b", 0, 0, 0.5], ["P", "2d", "1/3", "2/3", 0.7405]], "relaxed_in": "r²SCAN", "starting_structure": "a calculated one, made by putting other elements into a structure from the Materials Project or the Crystallography Open Database and relaxing it with the learned potential PET-OMat"}, "values": {"r²SCAN_gap_without_the_coupling_eV": 0.12, "r²SCAN_gap_with_the_coupling_eV": 0.12, "valence_top_at": "Γ", "conduction_bottom_at": "L", "valence_spin_splitting_meV": 0, "valence_spin_splitting_coefficient_α_eV_Å": 0, "conduction_spin_splitting_meV": 0, "conduction_spin_splitting_coefficient_α_eV_Å": 0}, "ground_state": {"method": "r²SCAN", "program": "dft", "energy_above_hull_meV_per_atom": 29, "magnetic_order": "none"}, "notes_on_the_results": {"notes": ["Without the coupling, neither edge is a threefold level that lies clear of the other bands, so no split-off energy is given.", "The remaining notes are on the crystal's structure and ground state.", "In r²SCAN, a gap as narrow as this crystal's is often half the real one, or less."]}, "run_times": {"this_property": ["r²SCAN+SOC single point with band energies (6 atoms, 240 k-points, with a search for the band edges over many further k-points): 4 s on 16 vCPUs (Intel Xeon)."]}}